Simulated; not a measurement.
{"formula": "TiVW4", "space_group": "C2/m", "property": "Bader charges", "method": {"name": "r²SCAN, with Bader's analysis of the density", "program": "our DFT code", "known_error": "In our tests on over 100 crystals, our DFT code's and VASP's mean charges of an element differed by 0.01 e in the median, and by about 0.3 e at most, in perchlorates, where our DFT code's match a calculation with all the electrons."}, "notes": ["A Bader charge is not an oxidation state: in a salt it's usually smaller, and in an alloy it also counts how the atoms share the space.", "Our own script averages the atoms' charges, and gives any maximum of the density on a bond between two like atoms of a non-metal or metalloid to those atoms.", "Electrons between the atoms, as in an electride, count as an atom's unless the density has a maximum there.", "The values leave out spin–orbit coupling."], "caution": "The crystal's structure or ground state is in some doubt; see the notes after the results.", "structure": {"cell": {"a": 9.427, "b": 4.419, "c": 5.466, "beta": 125.42}, "sites": [["Ti", "2a", 0, 0, 0], ["V", "2c", 0, 0, 0.5], ["W", "4i", 0.3294, 0, 0.6589], ["W", "4i", 0.3369, 0, 0.1661]], "relaxed_in": "r²SCAN", "starting_structure": "a calculated one from the Alexandria database"}, "values": {"mean_charges_e": {"Ti": 1.25, "V": 0.74, "W": -0.5}, "mean_basin_volumes_Å3": {"Ti": 9.6, "V": 10.8, "W": 18.1}}, "ground_state": {"method": "r²SCAN", "program": "our DFT code", "energy_above_hull_meV_per_atom": 13, "magnetic_order": "ferromagnetic", "kind_of_order_is_decided_in_this_method": false}, "notes_on_the_results": {"notes": ["The remaining notes are on the crystal's structure and ground state.", "The magnetic order is undecided, since the lowest states are too close to rank with confidence. DFT often gives a metal weak moments that the real one lacks, so this one's may not be real."]}, "run_times": {"this_property": ["Our DFT code, r²SCAN single point with Bader charges (6 atoms, 1,080 k-points, spin-polarised): 41 s on 16 vCPUs (Intel Xeon)."]}}